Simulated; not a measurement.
{"formula": "C10H20Br2GeS4", "space_group": "P2/c", "property": "Bader charges", "method": {"name": "r²SCAN+rVV10, with Bader's analysis of the density", "program": "our DFT code", "known_error": "In our tests on over 100 crystals, our DFT code's and VASP's mean charges of an element differed by 0.01 e in the median, and by about 0.3 e at most, in perchlorates, where our DFT code's match a calculation with all the electrons."}, "notes": ["Sites are numbered by element in the order of the structure's list, and are given only where an element's atoms differ by 0.05 e or more.", "A Bader charge is not an oxidation state: in a salt it's usually smaller, and in an alloy it also counts how the atoms share the space.", "Our own script averages the atoms' charges, and gives any maximum of the density on a bond between two like atoms of a non-metal or metalloid to those atoms.", "The remaining notes are on the crystal's structure and ground state.", "The gap in r²SCAN+rVV10 is typically 20 to 30% too narrow, by our tests."], "structure": {"cell": {"a": 10.155, "b": 4.882, "c": 18.082, "beta": 112.23}, "sites": [["Ge", "2e", 0, 0.2215, 0.25], ["C", "4g", 0.21, 0.1214, 0.4898], ["C", "4g", 0.2109, 0.0887, 0.0525], ["C", "4g", 0.2642, 0.0019, 0.4291], ["C", "4g", 0.3561, 0.0622, 0.3036], ["C", "4g", 0.5057, 0.0339, 0.8537], ["H", "4g", 0.1008, 0.1951, 0.4599], ["H", "4g", 0.1381, 0.2574, 0.0247], ["H", "4g", 0.1957, 0.1644, 0.8952], ["H", "4g", 0.1754, 0.0056, 0.5966], ["H", "4g", 0.2879, 0.1142, 0.7774], ["H", "4g", 0.2744, 0.2993, 0.5187], ["H", "4g", 0.3712, 0.0803, 0.9597], ["H", "4g", 0.355, 0.197, 0.255], ["H", "4g", 0.4516, 0.1505, 0.6839], ["H", "4g", 0.505, 0.1724, 0.901], ["S", "4g", 0.2733, 0.2615, 0.3594], ["S", "4g", 0.3803, 0.2577, 0.104], ["Br", "4g", 0.0745, 0.4487, 0.6686]], "relaxed_in": "r²SCAN+rVV10", "starting_structure": "a measured one from the Crystallography Open Database"}, "values": {"mean_charges_e": {"Ge": 0.94, "C": -0.07, "H": 0.05, "S": -0.03, "Br": -0.57}, "charges_of_unlike_sites_e": {"C1": 0.03, "C2": -0.09, "C3": -0.11, "C4": -0.11, "C5": -0.09, "H1": 0.03, "H2": 0.05, "H3": 0.06, "H4": 0.05, "H5": 0.08, "H6": 0.02, "H7": 0.05, "H8": 0.08, "H9": 0.05, "H10": 0.05}, "mean_basin_volumes_Å3": {"Ge": 21.0, "C": 8.7, "H": 6.4, "S": 24.5, "Br": 38.5}}, "ground_state": {"method": "r²SCAN+rVV10", "program": "our DFT code", "energy_above_hull_meV_per_atom": 71, "magnetic_order": "none"}, "run_times": {"this_property": ["Our DFT code, r²SCAN+rVV10 single point with Bader charges (74 atoms, 48 k-points): 45 s on 16 vCPUs (AMD EPYC)."]}}